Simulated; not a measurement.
{"formula": "Na2Ni(SO4)2·4H2O", "space_group": "P2_1/c", "property": "refractive index and optical absorption", "method": {"name": "r²SCAN+U by independent particles, moved to HSE06's gap, without excitons, local fields, phonons or spin–orbit coupling", "program": "dft", "known_error": "We have no test on magnets, and in our tests on 54 other crystals with direct gaps over 1.2 eV, it missed the refractive index measured below the gap by 3% on average."}, "notes": ["In a magnet one shift for all transitions is crude, and those within an ion's own shell, which colour many such crystals, are missing.", "The onsets share the error of HSE06's gap. In our tests on 44 magnetic insulators of 3d metals, HSE06 missed the measured gap, mostly an edge of absorption, by 0.7 eV on average, and was usually too wide.", "Coordinates of k are in the reciprocal axes of the conventional cell.", "The remaining notes are on the crystal's structure and ground state.", "In our tests on oxides of divalent Mn or Ni, the gap in r²SCAN with a U was mostly too narrow, by up to 1.8 eV.", "r²SCAN+U can choose the wrong magnetic order, or give one to a crystal that really has none."], "caution": "The crystal's structure or ground state is in some doubt; see the notes after the results.", "structure": {"cell": {"a": 5.468, "b": 8.162, "c": 11.006, "beta": 99.78}, "sites": [["Na", "4e", 0.1215, 0.0726, 0.3637], ["Ni", "2a", 0, 0, 0], ["H", "4e", 0.2361, 0.7249, 0.0122], ["H", "4e", 0.2208, 0.6364, 0.3432], ["H", "4e", 0.2308, 0.0551, 0.8202], ["H", "4e", 0.3233, 0.6925, 0.637], ["S", "4e", 0.3771, 0.2146, 0.6365], ["O", "4e", 0.1211, 0.5354, 0.336], ["O", "4e", 0.1736, 0.7126, 0.5764], ["O", "4e", 0.2113, 0.0846, 0.5796], ["O", "4e", 0.3207, 0.1272, 0.0718], ["O", "4e", 0.3571, 0.2314, 0.7696], ["O", "4e", 0.3589, 0.6737, 0.87]], "relaxed_in": "r²SCAN+U (U = 2.4 eV on Ni)", "starting_structure": "a measured one from the Crystallography Open Database"}, "values": {"refractive_index_at_long_wavelengths": 1.54, "electronic_permittivity": 2.37, "refractive_index_at_589_nm": 1.55, "refractive_index_at_589_nm_by_polarisation": {"at 23° from c": 1.54, "at 33° from a": 1.55, "along b": 1.55}, "birefringence_at_long_wavelengths": 0.012, "birefringence_at_589_nm": 0.012, "abbe_number": 79, "onset_of_direct_absorption_at_1_per_μm_eV": 6.31, "onset_above_band_gap_eV": 0.21, "onset_of_direct_absorption_at_10_per_μm_eV": 6.49, "direct_absorption_at_589_nm_per_μm": 0, "efficiency_of_an_ideal_solar_cell_0.5_μm_thick_by_direct_absorption_percent": 0.0}, "measured": ["Measured: refractive index 1.518 (powder, at 589 nm, least principal value, grain immersion in white light).", "Measured: refractive index 1.518 (at 589 nm, middle principal value).", "Measured: refractive index 1.52 (at 589 nm, greatest principal value)."], "ground_state": {"method": "r²SCAN+U", "program": "dft", "energy_above_hull_meV_per_atom": 0, "magnetic_order": "ferromagnetic", "kind_of_order_is_decided_in_this_method": false}, "notes_on_the_results": {"notes": ["Every transition is moved up by 1.27 eV, which makes the least direct gap 6.09 eV, as in HSE06. That is also its band gap.", "The transition across r²SCAN+U's least direct gap, at the zone-boundary point k = (0.5, 0, 0), is forbidden or nearly so: its Kane energy 2|p|²/m is under 0.01 eV. No transition at that point up to 3.0 eV higher has a mean Kane energy of 1 eV.", "Some polarisation reaches 1 per μm at 6.29 eV, and at 6.49 eV all of them do, a spread of 0.19 eV. The first polarisation lies along b and the last at 18° from c, 90° apart.", "Up to 13 eV, the mean ε₂, smoothed, has peaks of 0.43 at 6.5 eV, 0.53 at 8.1 eV and 3.2 at 11.0 eV.", "The remaining notes are on the crystal's structure and ground state.", "The magnetic order is undecided, since the lowest states are too close to rank with confidence."]}, "run_times": {"this_property": ["HSE06 single point with band energies (50 atoms, 18 k-points, bands at 7 k-points, spin-polarised): 3.0 min on 16 vCPUs (AMD EPYC).", "r²SCAN+U single point with independent-particle optics, 2 runs (50 atoms, 90 k-points, spin-polarised): 2.0 min (1 k-point for the optics, 91 empty bands) and 37 min (129 empty bands) on 16 vCPUs (AMD EPYC).", "Together these used 11 vCPU-hours."]}}